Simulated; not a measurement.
{"formula": "CaAl4", "space_group": "I4/mmm", "property": "Seebeck coefficient against doping and temperature", "of": {"carriers": "holes"}, "method": {"name": "Boltzmann equation at a constant relaxation time, on HSE06's bands with spin–orbit coupling, as our own script fitted them to its levels and r²SCAN's", "program": "The DFT code and BoltzTraP2 26.3.1", "known_error": "In our tests on five undoped semimetals at 300 K, it had the wrong sign in two, and missed the measured coefficients by 8 to 79 μV/K, while it gave another, Fe₂VAl, a false gap of about 1 eV. In later tests with the DFT code on ScAs and WSi₂, whose bands overlap by over 1 eV, it had the right signs, and missed their small coefficients by up to 7 μV/K. Our only test on a doped crystal whose bands overlap by over 0.1 eV in r²SCAN was Cu₃SbSe₄, which is really a semiconductor, and there it missed measured coefficients by up to 370 μV/K."}, "notes": ["Each mass is that of one parabolic band with as many holes and the same conductivity or Seebeck coefficient. Those are of the holes alone, and count the undoped crystal's own among them.", "The values without an axis are for grains of all orientations side by side.", "While one sign of carrier conducts, the coefficient depends on how the relaxation time changes with energy, and not on its length. The second set of values has scattering in proportion to the density of states, which in doped crystals missed measurements by more, nearly always falling short, and sometimes had the wrong sign. Among undoped semimetals it had the measured sign in CoSi, NbP, NbAs, TaAs and ScAs, but on r²SCAN's bands not in Fe₂VAl.", "Doping only moves the Fermi level in the static crystal's bands, which is crude at 10²¹ per cm³. Phonon drag and polarons are left out, and whether the crystal can be so doped or so heated isn't calculated."], "caution": "Some of these results are doubtful; see the notes after them.", "values": {"seebeck_coefficient_microvolt_per_K": null}, "structure": {"cell": {"a": 4.335, "c": 11.195}, "sites": [["Ca", "2a", 0, 0, 0], ["Al", "4d", 0, 0.5, 0.25], ["Al", "4e", 0, 0, 0.3862]], "relaxed_in": "r²SCAN", "starting_structure": "a calculated one from the Materials Project"}, "ground_state": {"method": "r²SCAN", "program": "dft", "energy_above_hull_meV_per_atom": 0, "magnetic_order": "none"}, "notes_on_the_results": {"notes": ["The interpolation misses further points by about 18 meV, which is more than our check allows. So the figures are only a guide, and aren't counted as this crystal's values.", "The bands are r²SCAN's, corrected by a fit to HSE06's own levels at 80 k-points. Near the edges the fit misses a point that is left out of it by about 17 meV, on average.", "The bands have an overlap of 0.76 eV, against an overlap of 0.71 eV in r²SCAN with spin–orbit coupling. A narrow gap or an overlap can change much with the method, and these results with it.", "Within 0.3 eV of their top, the valence bands have maxima at a point near k = (0.09, 0.08, 0.95) (4 valleys), at a point near k = (0.22, 0.12, 0.99) (8 valleys), at a point near k = (0.16, 0.16, 0.85) (8 valleys, 0.03 eV lower), at a point near k = (0.4, 0, 0.96) (4 valleys, 0.18 eV lower) and further off at other points. Here k is in the reciprocal axes of the conventional cell. Valleys with a barrier of under 15 meV between them count as one.", "BoltzTraP2 interpolated the bands from 807 k-points that symmetry leaves distinct, and misses further points in and around the overlap by about 18 meV.", "If the real crystal has a gap, even HSE06 may leave it too narrow or closed, since the structure was relaxed without one, which can move the bonds that set it.", "The undoped crystal's own electrons and holes change the coefficient by 10 μV/K or more up to 10²¹ per cm³ at 300 K, up to 10²¹ at 600 K and up to 10²¹ at 900 K, and the second set's often at heavier doping and lower temperature too. Those values, of which some even have their sign reversed, hang on the overlap, and on giving electrons and holes the same relaxation time.", "The undoped values hang on the overlap, and the coefficient above all on the assumption that electrons and holes have the same relaxation time. At 300, 600 and 900 K the two sets disagree even in its sign, so the bands alone don't settle it.", "No doping that was calculated gives the coefficient the carriers' own sign, so they have no power factor."]}, "run_times": {"this_property": ["r²SCAN+SOC single point with band energies, 7 runs (5 atoms, 512 k-points): from 7 s (bands at 12 k-points) to 19 s (bands at 260 k-points) on 16 vCPUs (AMD EPYC), summing to 83 s.", "Gaussian-process model of a hybrid's correction to the bands, 4 runs: 2 to 3 s each on 4 vCPUs (AMD EPYC), summing to 9 s.", "HSE06+SOC single point with band energies, 3 runs (5 atoms, 75 k-points, light settings): from 2.4 min (bands at 20 k-points) to 3.4 min (bands at 28 k-points) on 16 vCPUs (AMD EPYC), summing to 8.6 min.", "BoltzTraP2, band interpolation and Boltzmann transport (5 atoms, 7 bands, 807 irreducible k-points): 31 s on 4 vCPUs (AMD EPYC).", "BoltzTraP2, band interpolation and search for valleys (5 atoms, 7 bands, 807 irreducible k-points): 29 s on 4 vCPUs (AMD EPYC).", "Together these used 2.7 vCPU-hours."]}}